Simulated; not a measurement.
{"formula": "CaMoO4", "space_group": "I4_1/a", "property": "the elastic constants, and the bulk, shear and Young's moduli", "method": {"name": "small strains, starting from the crystal as relaxed in vdW-DF-cx", "program": "VASP 6.6.1", "run_in": "vdW-DF-cx", "as_run": ["VASP strained the relaxed crystal, in vdW-DF-cx."], "in_general": "The cell is strained slightly along each independent direction, its atoms are relaxed, and the elastic constants are read from the stresses, in the ground state's own method and magnetic order. The moduli are Hill's means for a dense polycrystal at 0 K. They say how a perfect crystal gives at first, and nothing of when it yields or breaks. Our DFT code, VASP or ABINIT gives the forces and stresses, and our own scripts fit the constants to them. Outside our DFT code they also relax the atoms, and they correct VASP's stress for its cutoff."}, "notes": ["VASP strained the relaxed crystal, in vdW-DF-cx."], "values": {"bulk_modulus_in_GPa": 81, "shear_modulus_in_GPa": 38, "Young's_modulus_in_GPa": 99}, "structure": {"origin_choice": 2, "cell": {"a": 5.213, "c": 11.335}, "sites": [["Ca", "4a", 0, 0.25, 0.125], ["Mo", "4b", 0, 0.25, 0.625], ["O", "16f", 0.1522, 0.0064, 0.7105]], "relaxed_in": "vdW-DF-cx", "starting_structure": "a measured one from the Crystallography Open Database"}, "notes_on_the_results": {"notes": ["Elastic constants in GPa (atoms relaxed under strains of about 1%, x along a and y in the plane of a and b): C₁₁ = 146, C₁₂ = 64.2, C₁₃ = 47.5, C₃₃ = 127, C₄₄ = 34.7, C₆₆ = 42.5, C₁₆ = −16.5.", "A polycrystal, by Hill's mean: bulk modulus 81.3 GPa, shear modulus 38.1 GPa, Young's modulus 98.8 GPa, Poisson's ratio 0.30."]}, "run_times": {"this_calculation": ["The learned potential PET-OMat, finite-difference Hessian to precondition DFT's relaxation, 5 runs (12 atoms): 9 to 12 s each on 4 vCPUs (AMD EPYC), summing to 55 s.", "VASP, vdW-DF-cx relaxation in a fixed cell for the elastic constants, 5 runs (12 atoms, 128 k-points): from 66 s (2 steps) to 9.4 min (4 steps) on 16 vCPUs (AMD EPYC), summing to 29 min.", "Together these used 7.8 vCPU-hours."]}}